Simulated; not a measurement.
{"formula": "Zr4SiTe5", "space_group": "C2/m", "property": "optical response and colour of a metal", "method": {"name": "r²SCAN+rVV10", "program": "dft", "known_error": "In our tests on 21 metals, its reflectance near 633 nm missed the measured one by 4 percentage points in the median, but by 19 to 28 in copper, TiN and AuAl₂, and in an earlier test by 38 in VN."}, "notes": ["The spectrum is that of independent particles, without local fields or spin–orbit coupling. The free electrons' damping isn't calculated, but taken as 0.1 eV. The transitions between bands are smeared by 0.1 eV, and their lifetimes, which would smooth peaks and dips, are left out.", "A reflectance is a flat surface's at normal incidence, and the colour is that of its mirror reflection in daylight. They and ε are means over polarisations. The film is free-standing and has that mean ε, and the sunlight is AM1.5G. The sphere is far smaller than the wavelength, and a value for a range is a mean over photon energy. The dip is the lowest clear local minimum from 390 to 750 nm, and its place is only rough.", "The lowest plasmon is taken as the first energy at which ε₁ rises through zero with an ε₂ under 2, or under 5 if that zero is sharp. The strongest peak of energy loss can lie far higher. Over 8 eV ε₁ often grazes zero, so the plasmon can be many eV wide, and another zero could have counted. Its energy hasn't been tested against measurement."], "values": {"unscreened_plasma_energy_of_free_electrons_eV": 2.65, "least_unscreened_plasma_energy_over_polarisations_eV": 1.53, "polarisation_of_plasmon_and_onset": "in the direction in which the crystal conducts best", "lowest_plasmon_eV": 17.33, "interband_onset_eV": null, "reflectance_percent": {"450 nm": 33, "550 nm": 41, "633 nm": 44, "650 nm": 45}, "permittivity_at_633_nm": {"ε1": 3.6, "ε2": 14}, "dip_in_reflectance": {"wavelength_nm": 430, "reflectance_percent": 33}, "interband_ε2": {"0.5 eV": 15, "0.75 eV": 12, "1 eV": 14, "1.25 eV": 16, "1.5 eV": 18, "2 eV": 14, "3 eV": 8.5, "5 eV": 9.6}, "colour_CIELAB": {"L*": 70, "a*": 1, "b*": 9, "C*": 9}, "sunlight_absorbed_by_an_opaque_piece_percent": 56, "daylight_through_a_10_nm_film_percent": 37, "width_of_hyperbolic_range_eV": 0.07, "absorption_of_a_small_sphere_in_water_um2_per_um3": {"400 to 700 nm": 17, "700 to 1350 nm": 5.6}, "mean_interband_ε2_from_800_to_2500_nm": 14}, "structure": {"cell": {"a": 17.491, "b": 3.915, "c": 8.102, "beta": 102.05}, "sites": [["Zr", "4i", 0.1549, 0, 0.0728], ["Zr", "4i", 0.5001, 0, 0.2263], ["Si", "2a", 0, 0, 0], ["Te", "2c", 0, 0, 0.5], ["Te", "4i", 0.3296, 0, 0.1864], ["Te", "4i", 0.3331, 0, 0.6622]], "relaxed_in": "r²SCAN+rVV10", "starting_structure": "a calculated one from the Alexandria database"}, "ground_state": {"method": "r²SCAN+rVV10", "program": "dft", "energy_above_hull_meV_per_atom": 50, "magnetic_order": "none"}, "notes_on_the_results": {"notes": ["The free electrons' plasma energy is 2.65 eV (3.4 along b, 2.6 at 4° from a and 1.5 nearly perpendicular to the ab plane). The plasmon is given for light polarised in the direction in which the crystal conducts best. That polarisation's ε₁ first rises through zero at 0.75 eV, but with an ε₂ of 13 that is too damped to count as a plasmon. The lowest zero that is sharp, or has little loss, is the plasmon at 17.33 eV.", "Up to 8 eV, the mean ε₂ of the transitions between bands has local peaks of 18 at 1.6 eV and 11 at 4.4 eV. For light polarised in the direction in which the crystal conducts best, the ε₂ of the transitions between bands is already over 1 at 0.3 eV, the lowest energy that is looked at, so no onset is given. A clear window, in which it stays under 1 just above the plasmon, is looked for only where the plasmon lies under 5 eV.", "At 633 nm, by axis, ε is −0.42 + 13i along b, 4.5 + 11i at 9° from a and 6.7 + 18i nearly perpendicular to the ab plane. Depending on the polarisation, the reflectance runs from 38 to 48%, a contrast of 9 points by the unrounded values.", "The absorption of a small sphere of it in water has no strong, clear peak between 0.5 and 5 eV, but rises to 48 μm² per μm³ by 5 eV. The sphere's plasmon needs ε₁ near −3.5 and a small ε₂.", "From 0.49 eV to 0.56 eV the crystal is hyperbolic: ε₁ is negative for one polarisation and positive for another, and in both larger in size than ε₂. The loss matters least at 0.53 eV, where ε is −22 + 18i along b and 13 + 11i perpendicular to the ab plane. Its lower end is set by the positive ε₁, and just beyond it ε is 11 + 12i perpendicular to the ab plane. Its upper end is set by the negative ε₁, and just beyond it ε is −16 + 16i along b."]}, "run_times": {"this_property": ["r²SCAN+rVV10 single point with independent-particle optics (10 atoms, 240 k-points, 120-point k-mesh for the optics, 162 bands, k·p interpolation between the k-points): 40 s on 16 vCPUs (AMD EPYC)."]}}